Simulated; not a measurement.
{"formula": "KNaNdTaO5", "space_group": "P4/nmm", "property": "point defect", "of": {"defect": "N on O's site", "site": ["O", "2c", 0.25, 0.25, 0.9664]}, "method": {"name": "r²SCAN supercell at one k-point, searched from several starting structures in PBEsol, relaxed in VASP, given its energies by single points in our DFT code, corrected for its size, and set against HSE06's band edges", "program": "VASP 6.6.1 for the supercells' structures, with our DFT code for their energies, our DFT code for the band edges and the permittivity, our DFT code for the search for higher spins, and pydefect 0.10.1 for the correction", "known_error": "Twenty-four acceptors' levels were 0.26 eV from measured ones on average, and mostly too deep; formation energies were 0.5 eV off for Schottky and Frenkel pairs, nearly all in halides, and a like calculation of neutral oxygen vacancies was 0.8 eV off. All those tests but the oxygen vacancies' had VASP's energies for the supercells, and not our DFT code's. For those energies the cells weren't relaxed again in our DFT code, which would usually change the energies only slightly. A capture's relaxation and emission peak are more sensitive to that."}, "notes": ["The remaining notes are on the crystal's structure and ground state.", "Nd is calculated as trivalent, with its 4f electrons held in the core, so their moment and levels are left out. Its PAW file is pslibrary's, regenerated with an added f projector that was set by agreement with VASP.", "The gap in r²SCAN is usually too narrow, but the 4f levels that are left out, above all Pr's and Tb's, can really lie inside a wide gap, and make the real one narrower still.", "The ground state's values with spin–orbit coupling are our DFT code's without it, plus the changes that VASP finds in r²SCAN, since our DFT code can't add it with our PAW files that hold 4f electrons in the core."], "caution": "Some of these results are doubtful; see the notes after them.", "values": {"host_band_gap_eV": 4.97, "stable_charges": null, "transition_levels": [{"charges": "+3/+2", "above_valence_band_eV": null, "below_conduction_band_eV": null}, {"charges": "+2/+1", "above_valence_band_eV": null, "below_conduction_band_eV": null}, {"charges": "+1/0", "above_valence_band_eV": null, "below_conduction_band_eV": null}, {"charges": "0/-1", "above_valence_band_eV": 1.86, "below_conduction_band_eV": 3.11}], "formation_energy_with_fermi_level_at_valence_band_top_eV": {"+3": null, "+2": null, "+1": null, "0": 2.24, "-1": 4.11}, "formation_energy_with_fermi_level_in_mid_gap_eV": 1.62, "growth_for_these_energies": {"favours_the_defect": "most", "chemical_potentials_from_elements_at_0_K_eV": {"N": -1.03, "O": -4.28}, "in_equilibrium_with": ["N₂ gas at 1000 K and 1 bar", "solid KTaN₂ from the Materials Project", "solid NaNdO₂ from the Materials Project"]}, "unpaired_electrons": {"+3": null, "+2": null, "+1": 0, "0": 1, "-1": 0}, "capture_of_a_carrier": {"charge_before": 0, "captures": "electron", "zero_phonon_line_eV": 3.11, "relaxation_energy_eV": 1.05, "mean_phonon_energy_meV": 65, "huang_rhys_factor": 16.2, "classical_barrier_to_nonradiative_capture_eV": 1.0, "emission_peak_if_radiative_eV": 2.06, "emission_width_at_300_K_eV": 0.67}}, "structure": {"origin_choice": 2, "cell": {"a": 5.742, "c": 8.246}, "sites": [["K", "2a", 0.75, 0.25, 0], ["Na", "2c", 0.25, 0.25, 0.2409], ["Nd", "2b", 0.75, 0.25, 0.5], ["Ta", "2c", 0.25, 0.25, 0.7431], ["O", "2c", 0.25, 0.25, 0.9664], ["O", "8j", 0.0201, 0.0201, 0.6726]], "relaxed_in": "r²SCAN", "starting_structure": "a calculated one from the Materials Project"}, "ground_state": {"method": "r²SCAN", "program": "our DFT code", "energy_above_hull_meV_per_atom": 0, "magnetic_order_without_4f_moments": "none"}, "notes_on_the_results": {"notes": ["Charges from +3 to −1 were calculated, in a supercell of 72 atoms whose images lie 11.5 Å apart. There, at one mean-value k-point, away from Γ, VASP relaxed 17 defect structures with PBEsol, and then, with r²SCAN, the best at each charge that the defect held. A relaxation stops, often at its first step in the second functional, once it is predicted to gain under 4 meV more in the first or 8 meV in the second, and that gain is counted. One that runs out of steps may have up to 50 meV left. The size correction (after Kumagai and Oba) uses a static permittivity of 11.9 to 12.9 by axis. Of two sites it is on the one that is lowest at a charge of −1, by 0.04 eV in PBEsol. Its other charges were started only there, and on another site its levels may differ.", "Aligned by the mean electrostatic potential, HSE06's valence-band top lies 0.72 eV below r²SCAN's, and its conduction-band bottom 0.30 eV above r²SCAN's, whose gap is 3.95 eV with the supercell's settings. These values leave out spin–orbit coupling, which hardly changes the ground state's gap. The 4f electrons of Nd are held in the core, so any band edge, level or trapping that they would bring is left out. Unless it is said below, a deep level stays put while those edges move, so its depth changes by that edge's shift.", "The formation energies and levels are from single points in our DFT code with r²SCAN, at the same k-point, on the structures that VASP relaxed: the perfect cell's and the defect's at charges of +3, +2, +1, 0 and −1. The elements' energies are our DFT code's too, as the chemical potentials are. The structures, the spins, the orbitals that decide which states count and the relaxation that follows a capture are VASP's. So are r²SCAN's own gap and band edges above, and the energy by which the perfect crystal traps a carrier, which therefore compares only roughly with the energies here. Our DFT code holds the 4f electrons of Nd in the core too, with an f projector that was set by agreement with VASP.", "At a charge of −1, it has 1 Ta at 1.83 Å, where O had 1 Ta at 1.84 Å. At a charge of 0, with one unpaired electron and 71% of the atoms' spin on one N, it has 1 Ta at 1.93 Å and 1 Na at 2.32 Å, where O had 1 Ta at 1.84 Å and 1 Na at 2.26 Å. At a charge of +2, with one unpaired electron and 93% of the atoms' spin on one N and one O, it has 1 O at 1.38 Å and 1 Ta at 2.02 Å, where O had 1 Ta at 1.84 Å, and lies 0.6 Å off the site, and one O atom has moved 1.6 Å towards the defect's site. At a charge of +3, with two unpaired electrons and 85% of the atoms' spin on one N and one O, it has 1 O at 1.28 Å, where O had 1 Ta at 1.84 Å (of which 1 Ta is now 2.12 Å away), and lies 0.8 Å off the site, and one O atom has moved 1.8 Å towards the defect's site.", "Where a closed shell's last filled and first empty orbitals lay close in energy and were at least partly localised, our DFT code relaxed it in r²SCAN both without spin and as a triplet. For the charge of +3, where they lay 0.04 eV apart, the triplet was then relaxed in VASP too, and there it lies 0.50 eV lower than the closed shell, and so takes its place. No state with opposed spins and no net moment was sought.", "At a charge of 0 the defect can capture an electron from the conduction-band bottom, which frees 3.11 eV. The atoms then move, by 2.2 amu^½ Å in mass-weighted distance, and give 1.05 eV to phonons, so the emission peaks at 2.06 eV. Of that relaxation, 0.43 eV is the correction for the cell's size, mostly for the ions' polarisation beyond it. The motion and its forces are only those within the cell. By the forces that set off that motion, the phonons' mean energy is 65 meV, and so the Huang–Rhys factor is 16. That makes the band 0.62 eV wide at half its height in the cold, and 0.67 eV at 300 K. The two states' parabolas cross 1.0 eV up, which is the classical barrier to capture without light. Any error in HSE06's gap passes into these energies. Stiff modes rule the phonons' mean energy, so the Huang–Rhys factor is a lower bound. In our tests in GaN, this method's emission peaks were 0.15 to 0.9 eV too low.", "This method gives each carrier all of its band edge's move from r²SCAN to HSE06, or none of it, though a carrier may really take a part. Carriers that several atoms near the defect share are given none, which may leave the calculated state too low at a charge of +3 and 0. So the energy at a charge of +3 turns on that, and isn't settled. That leaves the list of stable charges and the level (+3/+2) unsettled.", "The closed shell at a charge of +1 came out unstable beside a stable open one, from whose structure it wasn't started. So a lower form or spin of it may have been missed, and its energy and levels aren't settled.", "N₂ and O₂ are taken as no richer than at 1000 K and 1 bar, and all else is at 0 K. With the Fermi level near enough to the valence-band top, or less than 0.87 eV below the conduction-band bottom, its energy is below zero, so it would form until it had pushed the Fermi level back.", "The size correction reaches 1.5 eV, so the energy at a charge of +3 is less sure. By this method, the last hole at a charge of +3 is bound hardly more deeply, if at all, than one that traps itself in the perfect crystal, which gains 0.81 eV with its self-interaction avoided. So it may belong or pass to the host, and that charge may not be stable. Its structure at a charge of +1 isn't described here, and may differ by bonds that are broken or made. Each charge's spin was chosen at a k-point that splits degenerate levels, and in PBEsol unless another came close there or a triplet was run as above, so a higher one may be the true one. Only the nearest neighbours are listed, so longer bonds may be left out. In such a compound of Ta, HSE06's gap may be too wide as well as too narrow, and the levels' depths err with it. The edges' error also passes into the formation energies of charged states, and of those with a shallow or localised carrier.", "With two or more holes, this defect may have a lower structure than the search found, since the atoms around it can then bond or move in more ways than were tried. So the values that this is likeliest to change aren't given, and the others are for the structures that were found."]}, "run_times": {"this_property": ["Our DFT code, r²SCAN single point (18 atoms, 36 k-points): 5 s on 4 vCPUs (AMD EPYC).", "Our DFT code, HSE06 single point (18 atoms, 32 k-points): 19 s on 16 vCPUs (AMD EPYC).", "Our DFT code, r²SCAN single point with band energies (18 atoms, 64 k-points, bands at 4 k-points): 15 s on 4 vCPUs (Intel Xeon).", "Our DFT code, r²SCAN DFPT Γ-point phonons, permittivity and Born charges with their ground state (18 atoms, 36 k-points): 2.6 min on 16 vCPUs (AMD EPYC).", "pydefect, finite-size charge corrections, 22 runs: 2 to 3 s each on 4 vCPUs, summing to 53 s.", "Our DFT code, r²SCAN relaxation of a supercell's atoms, to compare its spins, 2 runs (72 atoms, 1 k-point): 93 s (4 steps) and 5.7 min (spin-polarised, 8 steps) on 4 vCPUs (Intel Xeon).", "Our DFT code, r²SCAN single point, 6 runs (72 atoms, 1 k-point): from 18 s to 64 s (spin-polarised) on 16 vCPUs (Intel Xeon), summing to 3.1 min.", "Its runs, timed or not, include those on the perfect crystal, and any on an element, but not those behind its hull of competing phases."]}}